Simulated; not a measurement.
{"formula": "AgGaP2Se6", "space_group": "P-31c", "property": "point defect", "of": {"defect": "Cl on Se's site"}, "method": {"name": "HSE06 supercell at one k-point, with the atoms held where r²SCAN+rVV10 left them after a search in PBEsol, and corrected for its size", "program": "VASP 6.6.1, with our DFT code for the band gap and the permittivities, and pydefect 0.10.1 for the correction"}, "notes": ["Charges from +1 to −1 were calculated, in a supercell of 60 atoms whose images lie 11.0 Å apart. There, at one mean-value k-point, away from Γ, VASP relaxed eleven defect structures with PBEsol, and then, with r²SCAN+rVV10, the best at each charge that the defect held. A relaxation stops, often at its first step in the second functional, once it is predicted to gain under 4 meV more in the first or 8 meV in the second, and that gain is counted. One that runs out of steps may have up to 50 meV left. The size correction (after Kumagai and Oba) uses a static permittivity of 6.4 to 18.6 by axis.", "Only the nearest neighbours are listed, so longer bonds may be left out.", "The remaining notes are on the crystal's structure and ground state.", "A real form can lie above another if it is made at high pressure or temperature. DFT can also misrank two forms, as r²SCAN puts rutile above anatase, and hcp Co above bcc.", "r²SCAN+rVV10 puts Cu's and Ag's filled d levels too high, so such a compound's gap is typically 0.6 to 1.1 eV too narrow, and can close."], "caution": "The crystal's structure or ground state is in some doubt; see the notes after the results.", "values": {"host_band_gap_eV": 1.36, "stable_charges": [1, -1], "transition_levels": [{"charges": "+1/-1", "above_valence_band_eV": 0.97, "below_conduction_band_eV": 0.39}]}, "structure": {"cell": {"a": 6.372, "c": 13.404}, "sites": [["Ag", "2c", "1/3", "2/3", 0.25], ["Ga", "2a", 0, 0, 0.25], ["P", "4f", "1/3", "2/3", 0.6665], ["Se", "12i", 0.0171, 0.32, 0.6222]], "relaxed_in": "r²SCAN+rVV10", "starting_structure": "a measured one from the Crystallography Open Database"}, "ground_state": {"method": "r²SCAN+rVV10", "program": "our DFT code", "energy_above_hull_meV_per_atom": 6, "magnetic_order": "none"}, "notes_on_the_results": {"notes": ["VASP then ran HSE06 on four of the defect's structures and on the perfect cell, with the atoms held. Those are the states that were stable in r²SCAN or might become so, and the hybrid hasn't tested any other charge. The valence-band top is the perfect cell's highest level, moved by r²SCAN's step from its k-point to the true top, and the gap of 1.4 eV is HSE06's by our DFT code.", "As the Fermi level rises through the gap, the defect's charge goes from +1 to −1. (+1/−1) lies 0.97 eV above the valence-band top and 0.39 eV below the conduction-band bottom. It takes more than one electron at once (negative U), and there the charge 0 lies 0.19 eV higher.", "Counting from the valence-band top, the study from r²SCAN+rVV10's energies, in the same gap, has (+1/−1) at 0.89 eV.", "At a charge of +1, it has 1 P at 2.04 Å, where Se had 1 P at 2.20 Å and 1 Ga at 2.62 Å (of which 1 Ga is now 3.38 Å away), and lies 0.4 Å off the site. At a charge of −1, it has 1 Ga at 2.31 Å, where Se had 1 P at 2.20 Å and 1 Ga at 2.62 Å (of which 1 P is now 2.88 Å away), and lies 0.7 Å off the site.", "The remaining notes are on the crystal's structure and ground state.", "The crystal lies 6 meV per atom above another structure of this formula, a measured one (COD 1509346) in space group Pbca."], "on_the_method": {"known_error": "Twenty donors' levels were 0.13 eV from measured ones on average, but the eight deeper than 0.1 eV were 0.3 off and the worst 1.2."}}, "run_times": {"this_property": ["Our DFT code, r²SCAN single point, 2 runs (20 atoms): 14 s (32 k-points) and 25 s (108 k-points) on 4 vCPUs (AMD EPYC).", "Our DFT code, r²SCAN single point with band energies, 3 runs (20 atoms, 75 k-points): from 13 s (bands at 33 k-points) to 18 s (bands at 54 k-points) on 16 vCPUs (AMD EPYC), summing to 44 s.", "Our DFT code, HSE06 single point with band energies (20 atoms, 48 k-points, bands at 2 k-points): 2.4 min on 32 vCPUs (AMD EPYC).", "Our DFT code, r²SCAN single point with band energies (20 atoms, 48 k-points, bands at 4 k-points): 22 s on 4 vCPUs (AMD EPYC).", "Our DFT code, r²SCAN DFPT Γ-point phonons, permittivity and Born charges with their ground state (20 atoms, 75 k-points, 147-point k-mesh for the density and further k-points of its own for the field's response): 2.8 min on 16 vCPUs (AMD EPYC).", "pydefect, finite-size charge corrections, 22 runs: 2 to 4 s each on 4 vCPUs (Intel Xeon), summing to 53 s.", "Its runs, timed or not, include those on the perfect crystal, and the semilocal search for the defect's structures."]}}